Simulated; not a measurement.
{"formula": "Ba2CaAl2P4", "space_group": "C2/m", "property": "point defect", "of": {"defect": "Al on Ca's site"}, "method": {"name": "r²SCAN+rVV10 supercell at one k-point, searched from several starting structures in PBEsol, corrected for its size, and set against HSE06's band edges", "program": "VASP 6.6.1, with our DFT code for the band edges and the permittivity, and pydefect 0.10.1 for the correction"}, "notes": ["Charges from +1 to −1 were calculated, in a supercell of 54 atoms whose images lie 10.7 Å apart. There, at one mean-value k-point, away from Γ, VASP relaxed eleven defect structures with PBEsol, and then, with r²SCAN+rVV10, the best at each charge that the defect held. A relaxation stops, often at its first step in the second functional, once it is predicted to gain under 4 meV more in the first or 8 meV in the second, and that gain is counted. One that runs out of steps may have up to 50 meV left. The size correction (after Kumagai and Oba) uses a static permittivity of 14.5 to 17.1 by axis.", "Only the nearest neighbours are listed, so longer bonds may be left out."], "caution": "Some of these results are doubtful; see the notes after them.", "values": {"host_band_gap_eV": 1.01, "stable_charges": [1, 0], "transition_levels": [{"charges": "+1/0", "above_valence_band_eV": 1.0, "below_conduction_band_eV": 0.02, "kind": "shallow donor"}], "formation_energy_with_fermi_level_at_valence_band_top_eV": {"+1": 0.26, "0": 1.25}, "formation_energy_with_fermi_level_in_mid_gap_eV": 0.76, "growth_for_these_energies": {"favours_the_defect": "most", "chemical_potentials_from_elements_at_0_K_eV": {"Al": 0.0, "Ca": -1.44}, "in_equilibrium_with": ["the phases into which the crystal would decompose, in its place", "elemental Al", "solid Ba₃Al₂P₄ from the Materials Project", "solid Ca₃Al₂P₄ from the Materials Project", "solid Ba₃Al₃P₅ from the Materials Project"]}, "opposite_growth": {"chemical_potentials_from_elements_at_0_K_eV": {"Al": -1.21, "Ca": -2.03}, "in_equilibrium_with": ["the phases into which the crystal would decompose, in its place", "solid Ba₃Al₂P₄ from the Materials Project", "solid Ca₃Al₂P₄ from the Materials Project", "solid Ba₃P₄ from the Materials Project", "solid Ca₃AlP₃ (structure by analogy)"], "adds_to_formation_energy_eV": 0.63}}, "structure": {"cell": {"a": 15.568, "b": 4.015, "c": 7.581, "beta": 109.69}, "sites": [["Ba", "4i", 0.1233, 0, 0.5421], ["Ca", "2a", 0, 0, 0], ["Al", "4i", 0.329, 0, 0.0229], ["P", "4i", 0.2109, 0, 0.1747], ["P", "4i", 0.4723, 0, 0.2469]], "relaxed_in": "r²SCAN+rVV10", "starting_structure": "a calculated one from the Alexandria database"}, "ground_state": {"method": "r²SCAN+rVV10", "program": "our DFT code", "energy_above_hull_meV_per_atom": 6, "magnetic_order": "none"}, "notes_on_the_results": {"notes": ["Aligned by the mean electrostatic potential, HSE06's valence-band top lies 0.27 eV below r²SCAN+rVV10's, and its conduction-band bottom 0.11 eV above r²SCAN+rVV10's, whose gap is 0.64 eV with the supercell's settings. Unless it is said below, a deep level stays put while those edges move, so its depth changes by that edge's shift.", "The level (+1/0) is shallow: no deeper state of its electron was found by a search that began in PBEsol, and a hydrogen-like model with a calculated band mass of 0.34 free-electron masses binds it by roughly 0.018 eV.", "At a charge of +1, it has 5 P at 2.58 to 2.76 Å and 4 Al at 3.19 to 3.50 Å, where Ca had 6 P at 2.87 to 3.10 Å and 4 Al at 3.38 Å (of which 1 P is now 3.43 Å away), and lies 0.3 Å off the site.", "These energies put the crystal 6 meV per atom above its competing phases of other formulas, which is within the functional's error, so it is taken as level with them, which narrows the chemical potentials' range or fixes them.", "At a charge of −1 the extra electrons spread widely from each of the search's usual starting structures that settled in PBEsol, whose conduction band lies too low. So four distorted starting structures were relaxed again at a k-point where that band lies 0.05 eV higher. None gave a settled structure with those electrons localised in the gap. A DX centre isn't ruled out.", "The remaining notes are on the crystal's structure and ground state.", "At its size, the gap in r²SCAN+rVV10 is typically 20 to 40% too narrow, by our tests, and can be under half the real one."], "on_the_method": {"known_error": "This sort of defect wasn't checked systematically, but donors' levels deeper than 0.1 eV were 0.4 eV from measured ones on average, and anion vacancies' 0.6 eV; formation energies were 0.5 eV off for Schottky and Frenkel pairs, nearly all in halides, and a like calculation of neutral oxygen vacancies was 0.8 eV off."}}, "run_times": {"this_property": ["Our DFT code, r²SCAN single point, 2 runs (9 atoms): 9 s (48 k-points) and 17 s (200 k-points) on 4 vCPUs (AMD EPYC).", "Our DFT code, r²SCAN single point with band energies (9 atoms, 108 k-points, bands at 179 k-points): 9 s on 16 vCPUs (AMD EPYC).", "Our DFT code, r²SCAN single point with band energies, 2 runs (9 atoms, 108 k-points): 12 s (bands at 37 k-points) and 20 s (bands at 32 k-points) on 4 vCPUs (AMD EPYC).", "Our DFT code, HSE06 single point with band energies (9 atoms, 80 k-points, bands at 3 k-points): 2.0 min on 16 vCPUs (AMD EPYC).", "Our DFT code, r²SCAN single point with band energies (9 atoms, 96 k-points, bands at 4 k-points): 12 s on 4 vCPUs (AMD EPYC).", "Our DFT code, r²SCAN DFPT Γ-point phonons, permittivity and Born charges with their ground state (9 atoms, 200 k-points, 945-point k-mesh for the density and further k-points of its own for the field's response): 1.7 min on 16 vCPUs (AMD EPYC).", "pydefect, finite-size charge corrections, 9 runs: 2 s each on 4 vCPUs (Intel Xeon), summing to 18 s.", "Its runs, timed or not, include those on the perfect crystal, and any on an element, but not those behind its hull of competing phases."]}}